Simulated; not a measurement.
{"formula": "Sc6Se2S", "space_group": "P2_1/c", "property": "surface energy and work function", "of": {"face": "(0 0 1)", "terminations": ["Sc, with Sc at 0.08 Å and S at 0.56 Å beneath it as cut", "Se, with Sc at 0.17 Å beneath it as cut"]}, "method": {"name": "r²SCAN on a slab", "program": "dft", "known_error": "In our r²SCAN tests, work functions were 0.2 eV too low on average and up to 0.7 (37 faces of 16 crystals), and five elements' mean surface energies within 21% of measurement; compounds' are untested."}, "notes": ["The surface stress is rough: in our test on one face of a metal, it went from 0.8 to 1.9 N/m with the mesh and the thickness.", "The slab's two sides differ, so its energy and stress are their means, and any pair of numbers is in the order of the terminations.", "The slab is bare and stoichiometric. A learned potential (PET-OMat) chose its cut and starting positions, from which r²SCAN relaxed it, with its middle held. A reconstruction may have been missed, and no other thickness was tried."], "values": {"mean_surface_energy_J_per_m2": 1.09, "work_function_eV": [3.15, 2.71], "mean_tensile_surface_stress_averaged_over_directions_N_per_m": 0.8, "outer_atoms_move_out_from_slab_middle_A": [{"Sc": -0.13}, {"Se": -0.18}]}, "structure": {"cell": {"a": 6.146, "b": 6.764, "c": 10.569, "beta": 121.1}, "sites": [["Sc", "4e", 0.0812, 0.0343, 0.258], ["Sc", "4e", 0.2122, 0.6656, 0.062], ["Sc", "4e", 0.4, 0.1978, 0.0529], ["Se", "4e", 0.3449, 0.1292, 0.7769], ["S", "2a", 0, 0, 0]], "relaxed_in": "r²SCAN", "starting_structure": "a calculated one from the Alexandria database", "slab": {"atoms": 36, "thickness_A": 18.1, "surface_cell": {"a": 6.15, "b": 6.76, "gamma": 90.0}}}, "ground_state": {"method": "r²SCAN", "program": "dft", "energy_above_hull_meV_per_atom": 64, "magnetic_order": "none"}, "notes_on_the_results": {"notes": ["The cut breaks 21.7 Sc–Sc (3.18 to 3.59 Å), 12.0 Sc–Se (2.73 to 2.81 Å) and 2.4 Sc–S (2.52 Å) bonds per nm², besides 2.4 Sc–Se (3.46 Å) contacts, for the two new faces together.", "Another cut of this face gives 1.13 J/m², as the mean of its two sides."]}, "run_times": {"this_property": ["The learned potential PET-OMat, first guess at the structure, which DFT may not use (18 atoms): 17 s on 4 vCPUs (AMD EPYC).", "The learned potential PET-OMat, screening and relaxations of candidate slabs, 3 runs (at most 112 atoms): from 49 s (1 face) to 8.7 min (15 faces) on 16 vCPUs, summing to 11 min.", "r²SCAN relaxation in a fixed cell (72 atoms, 12 k-points, cell with vacuum, 6 steps): 2.6 min on 16 vCPUs (AMD EPYC).", "r²SCAN single point, 3 runs: from 30 s (18 atoms, 600 k-points) to 2.0 min (72 atoms, 24 k-points, cell with vacuum) on 16 vCPUs (AMD EPYC), summing to 3.2 min.", "r²SCAN relaxation in a fixed cell, 5 runs (cell with vacuum): from 67 s (36 atoms, 24 k-points, 6 steps) to 5.1 min (72 atoms, 18 k-points, 6 steps) on 16 vCPUs (AMD EPYC), summing to 15 min.", "r²SCAN single point, 8 runs: from 40 s (18 atoms, 540 k-points) to 5.0 min (72 atoms, 30 k-points, cell with vacuum) on 16 vCPUs (AMD EPYC), summing to 17 min.", "Together these used 13 vCPU-hours.", "These runs were for 6 cuts of its faces together."]}}